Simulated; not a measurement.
{"formula": "CaMgNp2O8", "space_group": "Cmmm", "property": "magnetic ordering temperature, exchange couplings and magnons", "method": {"name": "r²SCAN+U (U = 1 eV on Np) fit to collinear orders' energies, with a classical Monte Carlo", "program": "The DFT code and UppASD 6.0.2", "known_error": "Our tests had too few crystals with such spins to give its error."}, "notes": ["The couplings are from the energies of collinear orders, with the relaxed crystal held. 16 runs were made, in cells of up to 24 atoms. The k-meshes have 32 to 72 points.", "The Curie–Weiss temperature is much rougher than an ordering temperature, and can have the wrong sign where couplings compete.", "With the same couplings, quantum spins S would have mean-field and Curie–Weiss temperatures (S + 1)/S times as large as these classical ones.", "With a U the couplings and magnons may still be too strong. Classical spins order too low, which can hide that in the temperature.", "The remaining notes are on the crystal's structure and ground state.", "The ground state's moments on neptunium are the spins alone, without the orbital moments that spin–orbit coupling brings. The real moments on neptunium, and their order, may be quite different, or they may vanish.", "With spin–orbit coupling a gap in r²SCAN+U is usually too narrow, so it needn't be nearer the real one than the gap without.", "r²SCAN+U can choose the wrong magnetic order, or give one to a crystal that really has none."], "values": {"neel_temperature_K": null}, "structure": {"cell": {"a": 6.631, "b": 6.987, "c": 6.951}, "sites": [["Ca", "2a", 0, 0, 0], ["Mg", "2d", 0, 0, 0.5], ["Np", "4l", 0, 0.5, 0.2551], ["O", "4i", 0, 0.3221, 0], ["O", "4j", 0, 0.3103, 0.5], ["O", "8o", 0.2109, 0, 0.2672]], "relaxed_in": "r²SCAN+U (U = 1 eV on Np)", "starting_structure": "a calculated one from the Alexandria database"}, "ground_state": {"method": "r²SCAN+U", "program": "dft", "energy_above_hull_meV_per_atom": 27, "magnetic_order": "antiferromagnetic"}, "notes_on_the_results": {"notes": ["Because of the f moments of Np, none of the figures below is given as a value.", "They are fitted to E = −Σ J e·e over pairs of unit vectors, so a positive J favours parallel spins. There are 7 couplings, out to 7.0 Å, which take in those of longer bonds. Of the couplings, 2 are too small to tell from none, and taken as none. The fit misses the energies by 0.01 meV per spin, where those energies span 6.2 meV per spin. The spins are Np 1.0 μB, by the orders' net moments. Spin–orbit coupling is left out, and the functional describes the f moments of Np badly, so what follows may be far from the truth.", "The chief couplings in meV, each with the first atom's number of such neighbours and how their spins lie: Np–Np −2.53 (1 at 3.40 Å, opposed), −2.80 (1 at 3.55 Å, opposed), −0.04 (4 at 5.90 Å, half opposed), −0.37 (2 at 6.63 Å, opposed), +0.08 (2 at 6.95 Å, parallel).", "All of one atom's couplings add up to: Np +6.23 meV. In such a sum each counts as positive where it favours this order. In the model, parallel spins lie 6.2 meV per spin above this order, with the structure held.", "In the model this order is stable against every small turn, so no spiral, canting or other order lies lower.", "In a classical Monte Carlo (UppASD) it orders at 5.7 K, against 24 K in mean field. In two directions or three the order has next to no stiffness against a slow twist, since its couplings are weak there, or cancel. The Monte Carlo's figure then rests on what little holds the order together, and on the shape of the sample that was simulated, so it isn't given as a value. Whether and where the real crystal orders would also depend on quantum fluctuations and on the anisotropy, which is left out. The Curie–Weiss temperature is −24 K for these classical spins.", "Magnons, by UppASD's linear spin-wave theory without anisotropy: their band is 13 meV wide, and long waves travel at 6.4 km/s in the fastest direction. The long waves' speed in the slowest direction couldn't be settled."]}, "run_times": {"this_property": ["r²SCAN+U single point, 3 runs (24 atoms, 36 k-points, spin-polarised): 18 to 24 s each on 16 vCPUs (Intel Xeon), summing to 66 s.", "r²SCAN+U single point, 13 runs (spin-polarised): from 44 s (12 atoms, 72 k-points) to 2.2 min (24 atoms, 32 k-points) on 4 vCPUs (Intel Xeon), summing to 20 min.", "UppASD, classical Heisenberg Monte Carlo temperature scan with the model's ground state and spin waves (4 spins and 20 couplings per cell, supercells of some thousands of spins): 44 s on 16 vCPUs (AMD EPYC).", "Together these used 1.8 vCPU-hours."]}}